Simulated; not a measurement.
{"formula": "KAu(SeO4)2", "space_group": "C2/m", "property": "Bader charges", "method": {"name": "r²SCAN, with Bader's analysis of the density", "program": "our DFT code", "known_error": "In our tests on over 100 crystals, our DFT code's and VASP's mean charges of an element differed by 0.01 e in the median, and by about 0.3 e at most, in perchlorates, where our DFT code's match a calculation with all the electrons."}, "notes": ["Sites are numbered by element in the order of the structure's list, and are given only where an element's atoms differ by 0.05 e or more.", "A Bader charge is not an oxidation state: in a salt it's usually smaller, and in an alloy it also counts how the atoms share the space.", "Our own script averages the atoms' charges, and gives any maximum of the density on a bond between two like atoms of a non-metal or metalloid to those atoms.", "The values leave out spin–orbit coupling.", "The remaining notes are on the crystal's structure and ground state.", "In our tests on compounds of Rh, Ir, Pd, Pt or Au with oxygen or a halogen, the gap in r²SCAN was typically 30 to 50% narrower than HSE06's, which may itself be too wide."], "structure": {"cell": {"a": 10.766, "b": 5.249, "c": 7.172, "beta": 117.15}, "sites": [["K", "2a", 0, 0, 0], ["Au", "2d", 0, 0.5, 0.5], ["Se", "4i", 0.2009, 0, 0.6613], ["O", "4i", 0.1717, 0, 0.4201], ["O", "4i", 0.3601, 0, 0.8408], ["O", "8j", 0.1194, 0.2485, 0.7164]], "relaxed_in": "r²SCAN", "starting_structure": "a calculated one, made by putting other elements into a structure from the Materials Project or the Crystallography Open Database and relaxing it with the learned potential PET-OMat"}, "values": {"mean_charges_e": {"K": 0.92, "Au": 1.33, "Se": 2.9, "O": -1.01}, "charges_of_unlike_sites_e": {"O1": -1.07, "O2": -1.03, "O3": -0.96}, "mean_basin_volumes_Å3": {"K": 20.6, "Au": 17.7, "Se": 8.2, "O": 15.6}}, "ground_state": {"method": "r²SCAN", "program": "our DFT code", "energy_above_hull_meV_per_atom": 0, "magnetic_order": "none"}, "run_times": {"this_property": ["Our DFT code, r²SCAN single point with Bader charges (12 atoms, 240 k-points): 26 s on 4 vCPUs (Intel Xeon)."]}}